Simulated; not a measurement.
{"property": "core-level binding energies and their shifts (XPS)", "surface": "bare anatase TiO₂(101)", "species": "ClF3 (chlorine trifluoride), adsorbed whole. 2 of its F are each bonded to 1 Ti of the surface; its Cl is bonded to 1 O of the surface.", "structure_from": "r²SCAN+rVV10 in our DFT code relaxed it, after a search with a learned potential. It's the lowest structure found in which the adsorbate stays whole, but the search also met a lower product of a reaction. In that functional it lies at -1.21 eV from the clean slab and the free adsorbate.", "series": ["Core levels after adsorption of fluorinating gases on bare anatase TiO₂(101), changing the gas", "Core levels after adsorption of the compounds MF3 on bare anatase TiO₂(101), changing the central atom M", "Core levels after adsorption of ClF3 on bare oxides, changing the oxide"], "slab": "The slab was cut from the bulk crystal, with 4 corrugated layers, of which the lowest is held. Its back is bare and relaxed. Here its cell has 96 O, 48 Ti, Cl and 3 F in all, on 1.16 nm², which makes 0.86 of the added species per nm².", "definition": "A binding energy is the energy that takes one electron out of that atom's core shell, with the other electrons relaxed and the nuclei held, as in the main line of an X-ray photoelectron spectrum (XPS). It counts from the clean face's vacuum level, with the substrate's own lines held where they are on the clean face, as spectra are aligned in practice. A measured spectrum counts from the sample's Fermi level, and so lies several eV lower, so it's the distances between the lines here, the substrate's included, that compare with one. A shift is this line less the other, so that a positive one is a higher binding energy. Its initial-state part is the change in the depth of the shell's Kohn–Sham level without a hole, and its final-state part is the rest, which is negative where the hole is better screened. Satellites, multiplets and vibrations are left out.", "method": "Plane-wave PAW DFT in VASP 6.6.1, in r²SCAN, HSE06 and PBEsol, all on that one structure, with a cutoff of 450 eV, real-space projectors, Gaussian smearing of 0.05 eV, the Γ point, and the Coulomb kernel cut off across the vacuum. The PAW files are O, Ti_sv, Cl_GW and F. Each energy is the difference of two self-consistent total energies, with and without the hole (ΔSCF). The hole is spherical and has no spin, and the rest of the core is frozen. The runs have no spin. The electron leaves the slab. Our own classical correction turns the thin slab, with a hole in every cell, into a thick solid with one hole. It treats the hole as a charge in a layered dielectric (after Komsa and Pasquarello, Phys. Rev. Lett. 110, 095505, 2013), whose permittivity is the slab's own answer to a field in r²SCAN. With a hole the bands' fillings are held, with few or no empty bands, so VASP's warnings of too few bands and of their order are expected. The energy is minimised until a step gains under 3 meV, or for at most 16 steps (twice, if those still gain over 30), in PBEsol from the ground state's orbitals, and then in each other functional from the last one's. That aims at the state which grows out of the ground state, though where the hole pulls an empty level down, electrons can drift into it. Charges are Bader's, from critic2, and count the hole's own. They're only a rough guide to a shift, since a hole makes its atom's basin swell, and the border between two atoms of one element moves easily. So a species' gain of Bader electrons overstates what the hole draws from the slab, most of all where its atom is bonded to the surface. A bond here is a distance within about 0.4 Å of the sum of two covalent radii.", "scale": "The calculation gives only differences, so each functional is made to match one measured line of each element, which no shift depends on: Cl 2p3/2 at 207.39 eV in HCl gas (as given by Beach, 1985); F 1s at 694.31 eV in HF gas (as given by Beach, 1985); O 1s at 539.9 eV in H2O gas (as given by Ozaki et al., 2016); Ti 2p3/2 at 453.8 eV from the Fermi level in titanium (as given by the X-Ray Data Booklet), with HSE06 made to match r²SCAN on TiCl4 gas instead. ", "known_errors": "Our lab check was on OH, water and small molecules on oxides, half of them on TiO₂. r²SCAN missed 14 measured shifts between two lines of one element in one sample by 0.30 eV on average, or 11% of their mean size (HSE06 by 0.31 eV and PBEsol by 0.29 eV), and by 1.1 at most, and had the right sign in 14 of the 14 of 0.2 eV or more. It missed 4 distances between lines of unlike elements by 0.34 eV on average, or 0.16% (HSE06 by 0.26 eV and PBEsol by 0.53 eV), and by 0.5 at most. That met our own marks. It had no case like this one, with such a species on this sort of substrate, so these values' errors may be larger. A transition metal's own line in a compound is less sure: r²SCAN missed 6 measured shifts of Ti, Cr, Fe and Co between gases by 0.45 eV on average, or 18% (HSE06 by 0.30 eV). The scale of Ti is set in a metallic crystal, and carries over to other materials less well. On such scales r²SCAN's binding energies of gases were off from measurements by -0.1 to +0.1 eV for Sn, -1.2 to -0.3 eV for Ti, -1.1 to -0.3 eV for Cr, +0.3 to +0.4 eV for Fe and +0.2 to +0.9 eV for Co (at most 0.3%), and no other element was tested. A distance between such a line and another element's has that error too, and shifts between like compounds should be surer. On the molecules by which we chose the PAW files, r²SCAN's shifts differed on average from those of all-electron PySCF, whose whole core relaxes, by 0.09 eV for Cl (3%; 7 molecules; 0.03 eV in the final-state part alone), 0.03 eV for F (3%; 8 molecules; 0.01 eV in the final-state part alone), 0.03 eV for O (2%; 8 molecules; 0.05 eV in the final-state part alone) and 0.09 eV for Ti (3%; 3 molecules; 0.10 eV in the final-state part alone). In tests on a few insulators and semiconductors, a line moved by 0.03 eV on average and 0.16 at most with the holes twice as far apart, at the same coverage (21 holes, in PBEsol); by 0.03 eV on average and 0.10 at most with a thicker slab (9 holes, in PBEsol); by 0.01 eV on average and 0.08 at most with a finer k-mesh (15 holes, in PBEsol); by 0.03 eV on average and 0.13 at most with a cutoff of 600 eV and exact projectors (9 holes, in r²SCAN). Between our thin slabs of one compound, the distance of the substrate's own lines from each other varies by up to about 0.4 eV (0.7 in SrTiO₃). No shift of a surface species from a free molecule was checked against measurements, and such a one also has the error of the face's vacuum level. The lines are for this coverage, and include the field of the species in the other cells. In three PBEsol tests outside metals, a quarter of the coverage moved a line by 0.14 to 0.37 eV, or 14 to 27% of the species' change to the vacuum level. A line also depends on its structure: bonds 0.02 Å shorter moved one molecule's Hf 4f by 0.22 eV.", "substrate": {"about": "Its own lines are of a hole on one atom near the clean slab's middle, which is only 6 Å under its outermost atoms, moved by their initial-state shifts to the mean of that element's atoms there.", "binding_energy_eV": {"Ti 2p3/2": {"r²SCAN": 463.4, "HSE06": 463.7, "PBEsol": 462.98}, "O 1s": {"r²SCAN": 535.58, "HSE06": 535.64, "PBEsol": 535.67}}, "electronic_permittivity_in_the_slab's_middle_in_r²SCAN": 5.3, "change_of_the_vacuum_level_from_the_clean_face's_in_r²SCAN_eV": 0.31}, "lines": [{"line": "Cl 2p3/2", "atom": "Cl1", "which_is": "Cl in ClF3, bonded to 3 F, and to O of the surface", "atoms_like_it_with_itself": 1, "bond_lengths_ang": {"F": [1.68, 1.85, 1.85], "surface O": [2.03]}, "height_over_the_clean_face's_outermost_heavy_atom_ang": 1.5, "doubt": "Its energy was slow to settle, probably as electrons drifted into a level that the hole pulls down. So every functional's value may include some or all of that transfer, and a measured line may be split, or lie higher. The functionals differ by over 1 eV, which is far more than usual.", "binding_energy_eV": {"r²SCAN": 209.48, "HSE06": 210.25, "PBEsol": 209.24}, "shifts": [{"from": "free ClF3's Cl bonded to 3 F", "eV": {"r²SCAN": -3.31, "HSE06": -2.86, "PBEsol": -3.34}, "initial-state_part_in_r²SCAN_eV": -0.41, "final-state_part_in_r²SCAN_eV": -2.9}], "in_r²SCAN": {"bader_charge_without_and_with_the_hole_e": [1.17, 1.12], "species'_gain_of_bader_electrons_with_the_hole": 0.57, "correction_for_the_hole's_images_already_included_eV": 3.26}}, {"line": "F 1s", "atom": "F2", "which_is": "F in ClF3, bonded to Cl, and to Ti of the surface", "atoms_like_it_with_itself": 2, "bond_lengths_ang": {"Cl": [1.85], "surface Ti": [2.18]}, "height_over_the_clean_face's_outermost_heavy_atom_ang": 1.3, "doubt": "Its energy was slow to settle, probably as electrons drifted into a level that the hole pulls down. So every functional's value may include some or all of that transfer, and a measured line may be split, or lie higher. ", "binding_energy_eV": {"r²SCAN": 690.52, "HSE06": 690.55, "PBEsol": 690.48}, "shifts": [{"from": "free ClF3's F bonded to Cl (the mean of 2 such atoms, at 692.35 eV in r²SCAN)", "eV": {"r²SCAN": -1.83, "HSE06": -1.69, "PBEsol": -1.96}, "initial-state_part_in_r²SCAN_eV": 0.42, "final-state_part_in_r²SCAN_eV": -2.25}], "in_r²SCAN": {"bader_charge_without_and_with_the_hole_e": [-0.52, 0.04], "species'_gain_of_bader_electrons_with_the_hole": 0.27, "correction_for_the_hole's_images_already_included_eV": 3.35}}, {"line": "F 1s", "atom": "F3", "which_is": "F in ClF3, bonded to Cl", "atoms_like_it_with_itself": 1, "bond_lengths_ang": {"Cl": [1.68]}, "height_over_the_clean_face's_outermost_heavy_atom_ang": 3.1, "doubt": "Its energy was slow to settle, probably as electrons drifted into a level that the hole pulls down. So every functional's value may include some or all of that transfer, and a measured line may be split, or lie higher. ", "binding_energy_eV": {"r²SCAN": 690.75, "HSE06": 690.83, "PBEsol": 690.71}, "shifts": [{"from": "free ClF3's F bonded to Cl (the one at 694.77 eV in r²SCAN, 1.61 Å from its heavy neighbour)", "eV": {"r²SCAN": -4.03, "HSE06": -4.04, "PBEsol": -3.93}, "initial-state_part_in_r²SCAN_eV": -1.34, "final-state_part_in_r²SCAN_eV": -2.69}], "in_r²SCAN": {"bader_charge_without_and_with_the_hole_e": [-0.4, 0.11], "species'_gain_of_bader_electrons_with_the_hole": 0.47, "correction_for_the_hole's_images_already_included_eV": 3.5}}, {"line": "O 1s", "atom": "O4", "which_is": "surface O bonded to 3 Ti, and to Cl of the species", "atoms_like_it_with_itself": 1, "bond_lengths_ang": {"Ti": [2.05, 2.05, 2.11], "species Cl": [2.03]}, "height_over_the_clean_face's_outermost_heavy_atom_ang": -0.5, "binding_energy_eV": {"r²SCAN": 536.47, "HSE06": 536.53, "PBEsol": 536.57}, "shifts": [{"from": "the substrate's own line", "eV": {"r²SCAN": 0.89, "HSE06": 0.89, "PBEsol": 0.9}, "initial-state_part_in_r²SCAN_eV": 0.8, "final-state_part_in_r²SCAN_eV": 0.09}], "in_r²SCAN": {"bader_charge_without_and_with_the_hole_e": [-1.1, -0.74], "correction_for_the_hole's_images_already_included_eV": 3.22}}, {"line": "Ti 2p3/2", "atom": "Ti5", "which_is": "surface Ti bonded to 5 O, and to F of the species", "atoms_like_it_with_itself": 2, "bond_lengths_ang": {"O": [1.82, 1.82, 1.9, 2.05, 2.05], "species F": [2.18]}, "height_over_the_clean_face's_outermost_heavy_atom_ang": -0.7, "binding_energy_eV": {"r²SCAN": 463.4, "HSE06": 463.67, "PBEsol": 462.99}, "shifts": [{"from": "the substrate's own line", "eV": {"r²SCAN": 0.0, "HSE06": -0.03, "PBEsol": 0.01}, "initial-state_part_in_r²SCAN_eV": -0.22, "final-state_part_in_r²SCAN_eV": 0.22}], "in_r²SCAN": {"bader_charge_without_and_with_the_hole_e": [2.3, 2.1], "correction_for_the_hole's_images_already_included_eV": 3.06}}], "agreement_of_the_functionals": {"shifts_whose_sign_they_agree_on": 4, "shifts_whose_sign_they_disagree_on": 0, "other_shifts_within_0.1_eV_of_zero_in_one_or_more": 1, "their_mean_span": "0.18 eV, or 9% of the shifts' mean size"}, "clean_face's_top_atoms'_binding_energies_in_r²SCAN_eV": ["O bonded to 2 Ti, 0.0 Å deep: 535.58", "Ti bonded to 5 O, 0.9 Å deep: 463.26", "O bonded to 3 Ti, 0.6 Å deep: 535.92", "Ti bonded to 6 O, 1.4 Å deep: 463.46", "O bonded to 3 Ti, 1.4 Å deep: 535.66", "O bonded to 3 Ti, 2.4 Å deep: 536.18"], "structure": {"about": "In Å, with z along the outward normal. The atoms with lines are numbered, and the rest of the species and the slab's nearest atoms follow.", "cell_ang": [[11.325, 0.0, 0.0], [0.0, 10.247, 0.0], [0.0, 0.0, 26.0]], "atoms": ["Cl1 0.00 0.00 0.00", "F2 -1.84 0.01 -0.20", "F3 0.00 -0.23 1.67", "O4 0.00 0.30 -2.01", "Ti5 -1.98 0.80 -2.22", "F 1.84 0.01 -0.20", "O -1.90 1.72 -3.79", "O -1.91 2.45 -1.45", "O -3.81 0.29 -2.14", "O -1.87 -1.12 -2.92", "Ti 1.98 0.80 -2.23", "Ti 0.00 -1.58 -2.96", "O 1.87 -1.12 -2.92", "O 1.91 2.45 -1.45", "O 3.81 0.29 -2.14", "Ti -1.89 3.57 -2.89", "O 1.89 1.72 -3.79", "Ti -3.77 -1.56 -2.92", "O 0.00 -2.71 -1.52", "O 0.00 -1.16 -4.96", "O -3.76 -2.72 -1.50", "O 3.76 -2.72 -1.50"]}, "run_times": ["the ground state of a slab in VASP, in PBEsol and then r²SCAN and then HSE06, with its answer to a field (148 atoms): 5,399 s on 16 vCPUs (Intel Xeon).", "a core hole of a slab in VASP, in PBEsol and then r²SCAN and then HSE06, 5 runs (148 atoms): 1,916 to 3,670 s each on 16 vCPUs (AMD EPYC, Intel Xeon)."]}